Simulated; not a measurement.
{"formula": "Na2InCrS4", "space_group": "P2/m", "property": "refractive index and optical absorption", "method": {"name": "r²SCAN by independent particles, moved to HSE06's gap, without excitons, local fields, phonons or spin–orbit coupling", "program": "dft", "known_error": "We have no test on magnets, and in our tests on 54 other crystals with direct gaps over 1.2 eV, it missed the refractive index measured below the gap by 3% on average."}, "notes": ["In a magnet one shift for all transitions is crude, and those within an ion's own shell, which colour many such crystals, are missing.", "Spin–orbit coupling, which is left out, may change the gap and this spectrum.", "HSE06 can open a false gap in a magnetic chalcogenide, pnictide or intermetallic compound of V, Cr, Fe, Co or Ni that is really a metal, or make a real gap far too wide: in one of our tests three times the measured one.", "The onsets share the error of HSE06's gap. In our tests on 44 magnetic insulators of 3d metals, HSE06 missed the measured gap, mostly an edge of absorption, by 0.7 eV on average, and was usually too wide.", "The remaining notes are on the crystal's structure and ground state.", "r²SCAN can choose the wrong magnetic order, or give one to a crystal that really has none."], "caution": "The crystal's structure or ground state is in some doubt; see the notes after the results.", "values": {"refractive_index_at_long_wavelengths": 2.43, "electronic_permittivity": 5.9, "refractive_index_at_589_nm": 2.61, "refractive_index_at_589_nm_by_polarisation": {"perpendicular to the ab plane": 2.44, "along a": 2.67, "along b": 2.7}, "birefringence_at_long_wavelengths": 0.191, "birefringence_at_589_nm": 0.265, "abbe_number": null, "onset_of_direct_absorption_at_1_per_μm_eV": 2.88, "onset_above_band_gap_eV": 0.4, "onset_of_direct_absorption_at_10_per_μm_eV": 3.16, "direct_absorption_at_589_nm_per_μm": 0, "efficiency_of_an_ideal_solar_cell_0.5_μm_thick_by_direct_absorption_percent": 5.3}, "structure": {"cell": {"a": 6.437, "b": 3.703, "c": 6.885, "beta": 108.18}, "sites": [["Na", "1a", 0, 0, 0], ["Na", "1e", 0.5, 0.5, 0], ["In", "1f", 0, 0.5, 0.5], ["Cr", "1g", 0.5, 0, 0.5], ["S", "2m", 0.255, 0, 0.7146], ["S", "2n", 0.2811, 0.5, 0.2946]], "relaxed_in": "r²SCAN", "starting_structure": "a calculated one from the Alexandria database"}, "ground_state": {"method": "r²SCAN", "program": "dft", "energy_above_hull_meV_per_atom": 26, "magnetic_order": "antiferromagnetic"}, "notes_on_the_results": {"notes": ["Every transition is moved up by 0.74 eV, which makes the least direct gap 2.72 eV, as in HSE06. The band gap in HSE06 is 2.48 eV, and without phonons nothing is absorbed between the two.", "The transition across r²SCAN's least direct gap is forbidden or nearly so: its Kane energy 2|p|²/m is under 0.01 eV. The first transition at that point whose mean Kane energy is 1 eV or more lies 0.76 eV higher.", "Some polarisation reaches 1 per μm at 2.86 eV, and at 2.97 eV all of them do, a spread of 0.11 eV. The first polarisation lies along b and the last at 24° from c, 90° apart.", "Up to 10 eV, the mean ε₂, smoothed by 0.1 eV, has peaks of 7.0 at 4.8 eV, 7.2 at 6.8 eV and 6.3 at 8.6 eV.", "The mean index rises by 0.1781 from 656 to 486 nm, for an Abbe number of 9.0, which doesn't count, since the crystal absorbs at or near those wavelengths.", "Sunlight (AM1.5G) offers 6.4 mA/cm² above the band gap of 2.48 eV, of which a film 500 nm thick on a mirror, with no reflection at its front, absorbs 2.7 by direct transitions. With only the radiative loss of a perfect absorber with that gap, a film's efficiency would be 5.3%.", "The remaining notes are on the crystal's structure and ground state.", "Without a U, the gap in r²SCAN of a compound with moments on an open d shell can be several times too narrow."]}, "run_times": {"this_property": ["HSE06 single point with band energies (16 atoms, 30 k-points, bands at 10 k-points, spin-polarised): 33 s on 16 vCPUs (Intel Xeon).", "r²SCAN single point with independent-particle optics (16 atoms, 120 k-points, 60-point k-mesh for the optics, 140 bands, k·p interpolation between the k-points, spin-polarised): 71 s on 16 vCPUs (Intel Xeon).", "r²SCAN single point with independent-particle optics (16 atoms, 120 k-points, 1 k-point for the optics, 36 empty bands, spin-polarised): 45 s on 16 vCPUs (Intel Xeon).", "Together these used 40 vCPU-minutes."]}}